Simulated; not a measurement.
{"formula": "Rb2NaTlP2", "space_group": "Ibam", "property": "relaxed structure and formation energy", "method": {"name": "r²SCAN+rVV10", "program": "dft"}, "notes": ["A learned potential took the relaxation's first steps, and DFT finished it. No distortion of lower symmetry was looked for, except any that an order of spins or orbitals brings, so the crystal may be unstable against one.", "The values with spin–orbit coupling rest on a further run, with no atom moved. All the others leave it out.", "The hull is built from a list of measured and predicted phases of these elements, in the same method. Most of those were relaxed by a learned potential and then loosely by DFT, which in a few left the potential's cell as it was.", "Without spin–orbit coupling, which lowers free atoms of Tl, Pb, Bi and Po, the cohesive energy is too high.", "The formation energy is relative to bcc Rb, bcc Na, hcp Tl and black P (measured enthalpies usually start from red P or else from white P, which lies higher).", "Our list of phases has no other structure of this formula, so none was compared.", "Without spin–orbit coupling, a narrow gap in r²SCAN+rVV10 of a compound of Sb, Te, Hg or Tl can be too wide as well as too narrow."], "structure": {"cell": {"a": 6.708, "b": 15.465, "c": 6.791}, "sites": [["Rb", "8j", 0.2379, 0.1748, 0], ["Na", "4a", 0, 0, 0.25], ["Tl", "4b", 0.5, 0, 0.25], ["P", "8j", 0.2224, 0.4029, 0]], "relaxed_in": "r²SCAN+rVV10", "before_relaxation": {"source": "a calculated one from the Alexandria database", "space_group": "Ibam", "cell": {"a": 6.78, "b": 15.776, "c": 6.893}, "sites": [["Rb", "8j", 0.2397, 0.1749, 0], ["Na", "4a", 0, 0, 0.25], ["Tl", "4b", 0.5, 0, 0.25], ["P", "8j", 0.2213, 0.403, 0]]}}, "values": {"formation_energy_eV_per_atom": -0.416, "energy_above_hull_meV_per_atom": 15, "cohesive_energy_eV_per_atom": 2.46, "band_gap_eV": 0.97, "gap_is_direct": false, "least_direct_gap_eV": 1.04, "density_g_per_cm3": 4.34, "volume_Å3_per_atom": 29.36, "magnetic_order": "none", "formation_energy_with_spin_orbit_eV_per_atom": -0.418, "band_gap_with_spin_orbit_eV": 0.97, "least_direct_gap_with_spin_orbit_eV": 1.04, "dimensions_of_bonding": 3, "is_polar": false, "nearest_neighbours_Å": {"Tl–P": 2.71, "Na–P": 2.93, "Rb–P": 3.46}, "neighbours": {"Rb": "5 P at 3.46 to 3.66 Å, 2 Na at 3.57 Å and 2 Tl at 3.64 Å [1 more P at 4.21 Å]", "Na": "4 P at 2.93 Å and 2 Tl at 3.35 Å [NaP₄ tetrahedron, angles 101 to 118°]", "Tl": "4 P at 2.71 Å and 2 Na at 3.35 Å [TlP₄ tetrahedron, angles 103 to 113°]", "P": "2 Tl at 2.71 Å, 2 Na at 2.93 Å and 5 Rb at 3.46 to 3.66 Å"}, "shortest_distances_of_other_pairs_Å": {"Na–Na": 3.4, "Tl–Tl": 3.4}, "lowest_mixture_of_other_formulas": [{"formula": "Rb3Na2P4", "space_group": "C2/m", "share_of_atoms": 0.75, "formation_energy_eV_per_atom": -0.525, "structure_is_by_analogy": true}, {"formula": "RbTl2", "space_group": "Imma", "share_of_atoms": 0.25, "formation_energy_eV_per_atom": -0.151, "structure_is_by_analogy": true}], "energy_above_that_mixture_meV_per_atom": 15}, "notes_on_the_results": {"notes": ["Through its 4 P, Na shares edges with 2 Na and 2 Tl, and corners with 4 Tl. Through its 4 P, Tl shares edges with 2 Na and 2 Tl, and corners with 4 Na. That count leaves out Rb.", "No moments survive from a start with parallel spins.", "The band gap is indirect, from the zone-boundary point k = (0, 1, 0) to Γ. The least direct gap lies at Γ. Here k is in the reciprocal axes of the conventional cell."], "on_the_method": {"known_error": "On compounds with a large volume per atom in our tests, it missed measured formation enthalpies by 0.06 eV per atom and volumes by 1.7% on average. Its competing phases and elements may have used any of our builds. Put on one zero, their energies agreed within 0.13 meV per atom in nine of ten, but about one magnetic run in fifty ended in another state."}}, "run_times": {"relaxation_and_ground_state": ["The learned potential PET-MAD, first guess at the structure, which DFT may not use (12 atoms): 10 s on 4 vCPUs (Intel Xeon).", "r²SCAN+rVV10 single point, 3 runs (12 atoms): from 10 s (32 k-points) to 22 s (32 k-points, spin-polarised) on 4 vCPUs (Intel Xeon), summing to 52 s.", "r²SCAN+rVV10 relaxation (12 atoms, 72 k-points, 5 steps): 9 s on 16 vCPUs (Intel Xeon).", "r²SCAN+rVV10 single point with band energies (12 atoms, 64 k-points, bands at 80 k-points): 6 s on 16 vCPUs (Intel Xeon).", "r²SCAN+rVV10 single point with band energies, 4 runs (12 atoms, 64 k-points): from 12 s to 22 s (both of those: bands at 7 k-points) on 4 vCPUs (Intel Xeon), summing to 66 s.", "r²SCAN+rVV10+SOC single point with band energies (12 atoms, 32 k-points, bands at 9 k-points): 13 s on 16 vCPUs (Intel Xeon).", "Together these used 16 vCPU-minutes."]}}